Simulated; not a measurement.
{"formula": "FePtSb6", "space_group": "C2/m", "property": "relaxed structure and formation energy", "method": {"name": "r²SCAN+rVV10", "program": "dft"}, "notes": ["A learned potential took the relaxation's first steps, and DFT finished it. No distortion of lower symmetry was looked for, except any that an order of spins or orbitals brings, so the crystal may be unstable against one.", "The values with spin–orbit coupling rest on a further run, with no atom moved. All the others leave it out.", "The hull is built from a list of measured and predicted phases of these elements, in the same method. Most of those were relaxed by a learned potential and then loosely by DFT, which in a few left the potential's cell as it was.", "In our tests the cohesive energies of 22 transition metals missed by 0.4 eV per atom on average, and a compound carries its elements' errors in proportion.", "A label such as Sb1 counts that element's sites, in the structure's order.", "The formation energy is relative to ferromagnetic bcc Fe, fcc Pt and rhombohedral Sb.", "Our list of phases has no other structure of this formula, so none was compared.", "r²SCAN puts the magnetic metals Cr, Fe and Co too low in energy beside many of their compounds, so one that has been made can seem unstable, most of all where that element is among its competing phases. In our tests, the formation energies of CoSb, Co₂P, Zr₂Co, HfCo₂, FeGe, FeSi and Cr₃Si lay about 0.1 to 0.2 eV per atom above measured ones, but those of Pt's alloys with Cr or Fe (CrPt₃, FePt, FePt₃ and Fe₃Pt) lay about as far below.", "Without spin–orbit coupling, a narrow gap in r²SCAN+rVV10 of a compound of Sb, Te, Hg or Tl can be too wide as well as too narrow."], "caution": "Some of these results are doubtful; see the notes after them.", "values": {"formation_energy_eV_per_atom": -0.206, "energy_above_hull_meV_per_atom": 0, "cohesive_energy_eV_per_atom": 3.68, "band_gap_eV": 0.29, "gap_is_direct": true, "least_direct_gap_eV": 0.29, "density_g_per_cm3": 8.36, "volume_Å3_per_atom": 24.36, "magnetic_order": "none", "formation_energy_with_spin_orbit_eV_per_atom": -0.198, "band_gap_with_spin_orbit_eV": 0.29, "least_direct_gap_with_spin_orbit_eV": 0.29, "dimensions_of_bonding": 3, "is_polar": false, "nearest_neighbours_Å": {"Fe–Sb": 2.51, "Pt–Sb": 2.64}, "neighbours": {"Fe": "6 Sb (4 at 2.51 and 2 at 2.54 Å) [octahedron, angles 84 to 96°]", "Pt": "6 Sb (2 at 2.64 and 4 at 2.67 Å) [octahedron, angles 82 to 98°]", "Sb1": "2 Pt at 2.64 Å and 2 Sb at 2.86 and 3.00 Å", "Sb2": "2 Fe at 2.54 Å (130° apart) and 2 Sb at 2.86 and 3.00 Å", "Sb3": "1 Fe at 2.51 Å, 1 Pt at 2.67 Å and 2 Sb at 2.86 and 2.99 Å", "Sb4": "1 Fe at 2.51 Å, 1 Pt at 2.67 Å and 2 Sb at 2.86 and 2.99 Å"}, "lowest_mixture_of_other_formulas": [{"formula": "Sb", "share_of_atoms": 0.5}, {"formula": "PtSb2", "space_group": "Pa-3", "share_of_atoms": 0.375, "formation_energy_eV_per_atom": -0.53, "structure_is_from": "the Materials Project"}, {"formula": "Fe", "share_of_atoms": 0.125}], "energy_above_that_mixture_meV_per_atom": -7}, "structure": {"cell": {"a": 13, "b": 9.189, "c": 9.207, "beta": 134.86}, "sites": [["Fe", "4e", 0.25, 0.25, 0], ["Pt", "4f", 0.25, 0.25, 0.5], ["Sb", "4i", 0.151, 0, 0.3014], ["Sb", "4i", 0.1745, 0, 0.0148], ["Sb", "8j", 0.0099, 0.3442, 0.8478], ["Sb", "8j", 0.155, 0.1627, 0.6651]], "relaxed_in": "r²SCAN+rVV10", "before_relaxation": {"source": "a calculated one from the Alexandria database", "space_group": "C2/m", "cell": {"a": 13.132, "b": 9.279, "c": 9.305, "beta": 134.82}, "sites": [["Fe", "4e", 0.25, 0.25, 0], ["Pt", "4f", 0.25, 0.25, 0.5], ["Sb", "4i", 0.1497, 0, 0.3008], ["Sb", "4i", 0.1756, 0, 0.0152], ["Sb", "8j", 0.0104, 0.3433, 0.8482], ["Sb", "8j", 0.1558, 0.1628, 0.6664]]}}, "notes_on_the_results": {"notes": ["With a gap as narrow as this crystal's, r²SCAN+rVV10 can put the wrong valley lowest, as it does in Ge.", "The relaxed crystal is itself among the listed phases, one from Alexandria.", "No lower state came from starting with parallel or opposed spins.", "The band gap is direct, at Γ.", "Spin–orbit coupling changes the gap by at most a third, and on average narrows the direct gaps by under a third of the least one, so the bands are taken not to be inverted by it."], "on_the_method": {"known_error": "On compounds with a large volume per atom in our tests, it missed measured formation enthalpies by 0.06 eV per atom and volumes by 1.7% on average. Its competing phases and elements may have used any of our builds. Put on one zero, their energies agreed within 0.13 meV per atom in nine of ten, but about one magnetic run in fifty ended in another state."}}, "run_times": {"relaxation_and_ground_state": ["The learned potential PET-OMat, first guess at the structure, which DFT may not use (16 atoms): 8 s on 4 vCPUs (AMD EPYC).", "r²SCAN+rVV10 single point, 11 runs: from 10 s (16 atoms, 32 k-points, spin-polarised, light settings) to 68 s (32 atoms, 50 k-points, spin-polarised, light settings) on 16 vCPUs (AMD EPYC), summing to 4.8 min.", "r²SCAN+rVV10 single point, 2 runs (16 atoms, 32 k-points): 13 s and 15 s (light settings) on 4 vCPUs (AMD EPYC).", "r²SCAN+rVV10 relaxation, 5 runs (16 atoms): from 18 s (60 k-points, 6 steps) to 80 s (105 k-points, spin-polarised, 7 steps) on 16 vCPUs (AMD EPYC), summing to 4.3 min.", "r²SCAN+rVV10 single point with band energies, 3 runs (16 atoms, 4×4×4 k-mesh): from 7 s (bands at 15 k-points) to 19 s (bands at 78 k-points) on 16 vCPUs (AMD EPYC), summing to 37 s.", "r²SCAN+rVV10+SOC single point with band energies, 2 runs (16 atoms, 32 k-points): 25 s (bands at 10 k-points) and 28 s (with a search for the band edges over many further k-points) on 16 vCPUs (AMD EPYC).", "Together these used 2.8 vCPU-hours."]}}